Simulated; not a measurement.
{"formula": "Sr2Pd2Ge", "space_group": "Fdd2", "property": "surface energy and work function", "of": {"face": "(1 1 1)", "terminations": ["SrPd, with Sr at 0.41 Å beneath it as cut", "Sr, with Ge at 0.74 Å beneath it as cut"]}, "method": {"name": "r²SCAN on a slab", "program": "dft", "known_error": "In our r²SCAN tests, work functions were 0.2 eV too low on average and up to 0.7 (37 faces of 16 crystals), and five elements' mean surface energies within 21% of measurement; compounds' are untested."}, "notes": ["The surface stress is rough: in our test on one face of a metal, it went from 0.8 to 1.9 N/m with the mesh and the thickness.", "The cut breaks 14.2 Sr–Ge (3.38 to 3.67 Å), 14.2 Sr–Pd (3.15 to 3.30 Å), 12.2 Sr–Sr (3.72 to 3.85 Å), 2.0 Pd–Ge (2.55 Å) and 2.0 Pd–Pd (2.98 Å) bonds per nm², for the two new faces together.", "The slab's two sides differ, so its energy and stress are their means, and any pair of numbers is in the order of the terminations.", "The slab is bare and stoichiometric. A learned potential (PET-OMat) chose its cut and starting positions, from which r²SCAN relaxed it, with its middle held. A reconstruction may have been missed, and no other thickness was tried."], "structure": {"cell": {"a": 10.353, "b": 15.76, "c": 5.863}, "sites": [["Sr", "16b", 0.0834, 0.2025, 0], ["Pd", "16b", 0.0911, 0.1268, 0.4974], ["Ge", "8a", 0, 0, 0.2716]], "relaxed_in": "r²SCAN", "starting_structure": "a calculated one, made by putting other elements into a structure from the Materials Project or the Crystallography Open Database and relaxing it with the learned potential PET-OMat", "slab": {"atoms": 30, "thickness_A": 14.6, "surface_cell": {"a": 5.95, "b": 8.41, "gamma": 80.1}}}, "values": {"mean_surface_energy_J_per_m2": 0.77, "work_function_eV": [2.74, 2.2], "mean_tensile_surface_stress_averaged_over_directions_N_per_m": 1.2, "outer_atoms_move_out_from_slab_middle_A": [{"Sr": -0.04, "Pd": -0.29}, {"Sr": -0.06}]}, "ground_state": {"method": "r²SCAN", "program": "dft", "energy_above_hull_meV_per_atom": 0, "magnetic_order": "none"}, "notes_on_the_results": {"notes": ["Another cut of this face gives 0.83 J/m², as the mean of its two sides."]}, "run_times": {"this_property": ["The learned potential PET-OMat, first guess at the structure, which DFT may not use (10 atoms): 7 s on 4 vCPUs (AMD EPYC).", "The learned potential PET-OMat, screening and relaxations of candidate slabs, 3 runs (at most 112 atoms): from 40 s (1 face) to 2.7 min (13 faces) on 16 vCPUs, summing to 4.1 min.", "r²SCAN relaxation in a fixed cell, 2 runs (cell with vacuum): 7 s (30 atoms, 35 k-points, 5 steps) and 12 s (60 atoms, 20 k-points, 6 steps) on one H100 GPU.", "r²SCAN relaxation in a fixed cell, 5 runs (cell with vacuum, 5 steps): from 90 s (20 atoms, 49 k-points) to 6.3 min (60 atoms, 20 k-points) on 16 vCPUs (Intel Xeon), summing to 18 min.", "r²SCAN single point, 13 runs: from 41 s (10 atoms, 980 k-points) to 5.8 min (60 atoms, 40 k-points, cell with vacuum) on 16 vCPUs, summing to 34 min.", "r²SCAN single point (10 atoms, 910 k-points): 3.0 min on 4 vCPUs (AMD EPYC 9R45).", "Together these used 15 vCPU-hours and 19 s of an H100.", "These runs were for 7 cuts of its faces together."]}}